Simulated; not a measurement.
{"formula": "C6H6NNaO3S", "space_group": "P2_1/c", "property": "one free layer's structure and bands, and the energy to peel it off the crystal", "method": {"name": "r²SCAN+rVV10, with HSE06 for the gap that is marked so", "program": "dft", "known_error": "In our tests its exfoliation energies lay within the wide scatter of measurements for three crystals and 35% under the one measurement for a fourth, the gaps of 11 monolayers were on average a fifth narrower than tunnelling spectra give on a substrate (which itself narrows them), and the ionisation energies of three dichalcogenides were within 0.15 eV of the usual values on a substrate, so that with the narrow gaps their affinities came out 0.4 to 0.6 eV too large, while wide-gap BN's ionisation energy was 1.5 eV too small. Those tests were all without HSE06."}, "notes": ["X lies along the layer's a, and Y along its b.", "Here k is in the reciprocal vectors of the layer's cell.", "The layer's values leave out spin–orbit coupling.", "The shortest contact between the crystal's layers is H–H.", "The layer was relaxed with about 14 Å of vacuum between its images, keeping its symmetry, and wasn't tested for distortions or unstable vibrations. Its cell is converged to about 0.3% by its stress, with any steps made between relaxations in fixed cells.", "The space group and the ground state are the bulk crystal's, as are the sizes of the errors in the later notes, though their warnings about the method hold for the layer too.", "The remaining notes are on the crystal's structure and ground state.", "The gap in r²SCAN+rVV10 is typically 20 to 30% too narrow, by our tests."], "caution": "Some of these results are doubtful; see the notes after them.", "values": {"exfoliation_energy_meV_per_Å2": 10.0, "exfoliation_energy_meV_per_atom": 8, "layer_band_gap_eV": 3.63, "layer_gap_is_direct": null, "layer_least_direct_gap_eV": 3.72, "layer_least_direct_gap_at": "a point near k = (0.47, 0.06)", "layer_band_gap_hse06_eV": 4.4, "layer_ionisation_energy_eV": 4.95, "layer_electron_affinity_eV": 1.32, "layer_magnetic_order": "none", "layer_thickness_between_outermost_nuclei_Å": 13.4, "layer_strain_when_freed_percent": {"least": -0.3, "greatest": 0.1}, "layer_spacing_in_the_crystal_Å": 13.66, "shortest_contact_between_layers_Å": 2.34}, "structure": {"free_layer": {"layer_group_in_its_standard_setting": "p2_1/b11", "cell": {"a": 4.879, "b": 11.274, "gamma": 90.0}, "columns": ["element", "x", "y", "height_Å"], "atoms": [["Na", 0.0187, 0.8754, -0.739], ["Na", 0.4813, 0.3754, -0.739], ["Na", 0.5187, 0.6246, 0.739], ["Na", 0.9813, 0.1246, 0.739], ["C", 0.5336, 0.2654, -5.754], ["C", 0.9664, 0.7654, -5.754], ["C", 0.6985, 0.1664, -5.535], ["C", 0.8015, 0.6664, -5.535], ["C", 0.1457, 0.8053, -4.778], ["C", 0.3543, 0.3053, -4.778], ["C", 0.6859, 0.1089, -4.31], ["C", 0.8141, 0.6089, -4.31], ["C", 0.1638, 0.7475, -3.541], ["C", 0.3362, 0.2475, -3.541], ["C", 0.5084, 0.1492, -3.319], ["C", 0.9916, 0.6492, -3.319], ["C", 0.0084, 0.3508, 3.319], ["C", 0.4916, 0.8508, 3.319], ["C", 0.6638, 0.7525, 3.541], ["C", 0.8362, 0.2525, 3.541], ["C", 0.1859, 0.3911, 4.31], ["C", 0.3141, 0.8911, 4.31], ["C", 0.6457, 0.6947, 4.778], ["C", 0.8543, 0.1947, 4.778], ["C", 0.1985, 0.3336, 5.535], ["C", 0.3015, 0.8336, 5.535], ["C", 0.0336, 0.2346, 5.754], ["C", 0.4664, 0.7346, 5.754], ["O", 0.6931, 0.98, -1.843], ["O", 0.8069, 0.48, -1.843], ["O", 0.2481, 0.0628, -1.241], ["O", 0.2519, 0.5628, -1.241], ["O", 0.6606, 0.1784, -0.873], ["O", 0.8394, 0.6784, -0.873], ["O", 0.1606, 0.3216, 0.873], ["O", 0.3394, 0.8216, 0.873], ["O", 0.7481, 0.4372, 1.241], ["O", 0.7519, 0.9372, 1.241], ["O", 0.1931, 0.52, 1.843], ["O", 0.3069, 0.02, 1.843], ["N", 0.1686, 0.2897, -2.539], ["N", 0.3314, 0.7897, -2.539], ["N", 0.6686, 0.2103, 2.539], ["N", 0.8314, 0.7103, 2.539], ["H", 0.5435, 0.3119, -6.702], ["H", 0.9565, 0.8119, -6.702], ["H", 0.6609, 0.6357, -6.298], ["H", 0.8391, 0.1357, -6.298], ["H", 0.223, 0.3813, -4.961], ["H", 0.277, 0.8813, -4.961], ["H", 0.6827, 0.5338, -4.095], ["H", 0.8173, 0.0338, -4.095], ["H", 0.0326, 0.3535, -2.796], ["H", 0.4674, 0.8535, -2.796], ["H", 0.0815, 0.2271, -1.948], ["H", 0.4185, 0.7271, -1.948], ["H", 0.5815, 0.2729, 1.948], ["H", 0.9185, 0.7729, 1.948], ["H", 0.5326, 0.1465, 2.796], ["H", 0.9674, 0.6465, 2.796], ["H", 0.1827, 0.9662, 4.095], ["H", 0.3173, 0.4662, 4.095], ["H", 0.723, 0.1187, 4.961], ["H", 0.777, 0.6187, 4.961], ["H", 0.1609, 0.8643, 6.298], ["H", 0.3391, 0.3643, 6.298], ["H", 0.0435, 0.1881, 6.702], ["H", 0.4565, 0.6881, 6.702], ["S", 0.5281, 0.0868, -1.703], ["S", 0.9719, 0.5868, -1.703], ["S", 0.0281, 0.4132, 1.703], ["S", 0.4719, 0.9132, 1.703]], "relaxed_in": "r²SCAN+rVV10"}, "bulk_crystal": {"cell": {"a": 13.812, "b": 4.894, "c": 11.263, "beta": 98.41}, "sites": [["Na", "4e", 0.054, 0.0163, 0.134], ["C", "4e", 0.2431, 0.4999, 0.8924], ["C", "4e", 0.2557, 0.1759, 0.2969], ["C", "4e", 0.3188, 0.6688, 0.9445], ["C", "4e", 0.3456, 0.1692, 0.2533], ["C", "4e", 0.4081, 0.6682, 0.9017], ["C", "4e", 0.4204, 0.5002, 0.8051], ["O", "4e", 0.0653, 0.6667, 0.8329], ["O", "4e", 0.0888, 0.242, 0.4555], ["O", "4e", 0.1391, 0.7015, 0.043], ["N", "4e", 0.1799, 0.1629, 0.7434], ["H", "4e", 0.1373, 0.0795, 0.7999], ["H", "4e", 0.1965, 0.0245, 0.6826], ["H", "4e", 0.3061, 0.6973, 0.5174], ["H", "4e", 0.3556, 0.1982, 0.6787], ["H", "4e", 0.4673, 0.7027, 0.443], ["H", "4e", 0.4896, 0.4985, 0.7703], ["S", "4e", 0.1257, 0.5327, 0.9353]], "relaxed_in": "r²SCAN+rVV10", "starting_structure": "a measured one from the Crystallography Open Database"}}, "ground_state": {"method": "r²SCAN+rVV10", "program": "dft", "energy_above_hull_meV_per_atom": 165, "magnetic_order": "none"}, "notes_on_the_results": {"notes": ["The layer's gap comes out indirect, with its valence top at X and its conduction bottom at Γ, but by under 0.1 eV, too little for the method to settle.", "In HSE06, by the DFT code, at the same positions and without spin–orbit coupling, the layer's gap is 4.40 eV, direct or nearly so. The crystal's gap in HSE06 is 4.13 eV.", "The lowest empty level lies so near the vacuum's that it may be a diffuse state, which spreads out from the layer's faces. Its depth, and so the gap and the affinity, can depend much on the functional."]}, "run_times": {"this_property": ["r²SCAN+rVV10 single point, 13 runs (72 atoms): from 12 s (20 k-points) to 18 s (10 k-points, cell with vacuum) on 16 vCPUs, summing to 3.2 min.", "r²SCAN+rVV10 relaxation in a fixed cell, 7 runs (72 atoms): from 33 s (20 k-points, 8 steps) to 75 s (10 k-points, cell with vacuum, 14 steps) on 16 vCPUs (AMD EPYC), summing to 5.9 min.", "r²SCAN+rVV10 single point with band energies, 3 runs (72 atoms, 10 k-points, cell with vacuum): from 35 s (bands at 18 k-points) to 58 s (bands at 39 k-points) on 16 vCPUs (AMD EPYC), summing to 2.2 min.", "HSE06 single point with band energies, 2 runs (72 atoms): 27 s (8 k-points, bands at 5 k-points) and 64 s (6 k-points, bands at 3 k-points, cell with vacuum) on 32 vCPUs (AMD EPYC).", "Together these used 3.8 vCPU-hours."]}}